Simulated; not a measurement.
{"step": "RhCl(CO)2* + Al* → Rh(CO)2* + AlCl*", "face": "Rh(211)", "about": "Part of a network of reactions for the thermal atomic layer deposition of Rh on itself. The slab was cut from the crystal at rev-vdW-DF2's lattice (a = 3.811 Å), and is 8.4 Å thick, with its lowest 50% of atoms held. It has (111) terraces three atoms wide, between (100) steps. In rev-vdW-DF2's tests of this slab with Cl, CO and an adatom, a finer k-mesh than the energies' moved an energy of adsorption by up to 0.02 eV (1.3%), a wider cell (where the site was the same) by 0.006 eV (0.4%), and more held layers by 0.03 eV (1.7%), where the percentages are of those energies' mean size. The clean slab has no moment in rev-vdW-DF2, but r²SCAN+rVV10 has a magnetic state that is 2 meV an atom lower, which isn't used.", "method": "Plane-wave PAW DFT in our DFT code. rev-vdW-DF2 made the structures and vibrations, from starts that learned potentials proposed, and r²SCAN+rVV10, optB88-vdW and RPBE are single points on those structures. optB88-vdW is close kin to rev-vdW-DF2, so their agreement shows little, and RPBE has no dispersion, so it binds large fragments too weakly. A star marks what is adsorbed. Each fragment is alone in its cell on a clean face, where a film that grows is crowded and rough. Energies are electronic, with no zero-point energy unless they say so. The slab is Rh72, with its lowest 36 atoms held, in a cell of 1.07 nm² by 25 Å, with a dipole correction. Its k-mesh is 2×2 shifted for structures and 3×3 for energies, which are extrapolated from a Gaussian smearing of 0.2 eV. Each energy had a search for lower electronic states. rev-vdW-DF2's also tested for a magnet, and the other methods have spin only where it found one. Wavenumbers are with the slab held still, so by the reduced mass the stretch of a bond to one of its atoms is too low, by up to about half where that atom is much the lighter. Reactants and products are each at their lowest found, and apart, from runs that aren't among those timed here. For a metal complex that any cycle doses, a whole silane, H2, O2, O3 and N2O, that is only among the forms in which it lands from the gas. Atoms count as bonded within 1.22 times the sum of their covalent radii plus 0.1 Å, and hollows of different stacking aren't told apart.", "search": "The learned potential PET-MAD began 18 scans and 40 guesses with the bonds half made, and refined the lowest, which it also tried at 24 other places. Another learned potential climbed from 32 copies of the lowest tops. DFT tried 4 of the lowest paths, and a lower one may exist. Moves between sites and conformers are taken to be faster than the step. One calculator jumped between all these structures, which is the likely cause of any warning on its trajectory's energy.", "known_errors": ["Against 15 barriers of small molecules on Ru, Rh, Ir and NiAl, derived from measurements (three are those of functionals that match molecular beams, one of them RPBE), the mean absolute error was 0.41 eV (46% of the mean size) in rev-vdW-DF2, 0.50 (55%) in r²SCAN+rVV10, 0.35 (39%) in optB88-vdW and 0.16 (18%) in RPBE. On average rev-vdW-DF2 put the 7 from the gas 0.56 eV (77%) too low, the 5 splittings on the surface 0.29 eV (31%) too low and the 3 recombinations 0.28 eV (22%) too high. In rev-vdW-DF2, 29 differences between them of over 0.2 eV (0.87 on average) were 58% off, and 86% had the right sign. So rev-vdW-DF2 missed our pass mark (0.2 eV and 25%, with differences under 50% off and 85% right in sign). RPBE met it. Trends between faces are barely tested. No measured case had a halogen, a precursor or a large ligand, or was on Mo or a silicide.", "In all 26 whole reactions that were checked against tabulated enthalpies (of metal halides, carbonyls and RuO₄), all four methods put the way from the gaseous precursor to the film too far uphill, by a mean 1.6 to 1.9 eV a molecule (47% to 57% of the mean size). Their spread doesn't show this error, and how it's shared among the steps is unknown.", "A random 162 steps were searched again on PET-MAD alone, about three times as hard and from another seed. In rev-vdW-DF2 its top was over 0.1 eV lower (about 14% of a typical barrier) in 24, and that much higher in 11. Only 10 of the lower ones were converged saddles that lead to the products, and those were at most 0.5 eV lower.", "As a test of the program alone, VASP made r²SCAN+rVV10 single points on the same structures for 1099 steps of smaller fragments without spin. Its barriers differed from our DFT code's by a mean 0.004 eV (0.6% of their mean size), and by at most 0.03."], "outcome": "The top is a saddle that was converged on DFT's forces, with a negative curvature along its mode. DFT relaxations from its two sides gave the structures before and after it. Those could stop at 0.05 eV/Å, so either may be a shelf and no true minimum.", "top_above_the_reactants_eV": {"rev-vdW-DF2": 0.28, "r²SCAN+rVV10": 0.38, "optB88-vdW": 0.19, "RPBE": 0.14, "range": "0.24 eV, 97% of their mean size (0.19 eV without RPBE)"}, "reaction_energy_eV": {"rev-vdW-DF2": -0.45, "r²SCAN+rVV10": -0.49, "optB88-vdW": -0.5, "RPBE": -0.86, "range": "0.41 eV, 71% of their mean size (0.05 eV without RPBE)", "signs": "agree"}, "rates": {"about": "By transition-state theory, at kT/h over the highest in free energy of the top and the two sides, with no tunnelling, diffusion or count of equivalent paths. Where two fragments meet, a constant is per site, and is to be multiplied by both coverages. The adsorbate's atoms vibrate harmonically on a rigid slab, with imaginary modes and those under 50 cm⁻¹ raised to that, which understates the entropy of what is loosely bound.", "°C": [200, 300, 400], "forward": {"rev-vdW-DF2_zero_point_change_to_the_top_eV": 0.01, "rev-vdW-DF2_prefactor_over_the_top_at_300_°C_per_s": "7.0e+12", "log10_rate_constant_per_s": {"rev-vdW-DF2": [9.8, 10.4, 10.7], "r²SCAN+rVV10": [8.7, 9.4, 9.9], "optB88-vdW": [10.7, 11.1, 11.3], "RPBE": [11.3, 11.6, 11.8], "range": [2.6, 2.2, 1.9], "range_without_RPBE": [2.0, 1.7, 1.4]}}, "backward": {"rev-vdW-DF2_zero_point_change_to_the_top_eV": 0.01, "rev-vdW-DF2_prefactor_over_the_top_at_300_°C_per_s": "5.8e+12", "log10_rate_constant_per_s": {"rev-vdW-DF2": [4.9, 6.3, 7.3], "r²SCAN+rVV10": [3.3, 5.0, 6.2], "optB88-vdW": [5.3, 6.6, 7.5], "RPBE": [2.0, 3.9, 5.2], "range": [3.3, 2.7, 2.3], "range_without_RPBE": [2.0, 1.6, 1.3]}}}, "in_rev-vdW-DF2": {"apart": {"RhCl(CO)2*": "Rh to 5 Rh; C to 1 Rh (×2); Cl to 3 Rh", "Al*": "Al to 5 Rh", "AlCl*": "Al to 5 Rh", "Rh(CO)2*": "Rh to 5 Rh; C to 2 Rh; C to 1 Rh"}, "along_the_path": {"before": {"eV_against_the_top_on_the_structures_mesh": -0.25, "parting_Rh1–Cl6_Å": 2.74, "forming_Cl6–Al7_Å": 4.69, "bonded": "Rh to 5 Rh; C to 1 Rh; Cl to 3 Rh; Al to 5 Rh"}, "top": {"eV_against_the_top_on_the_structures_mesh": 0.0, "parting_Rh1–Cl6_Å": 3.15, "forming_Cl6–Al7_Å": 2.96, "bonded": "Rh to 5 Rh; C to 1 Rh; Cl to 1 Rh; Al to 5 Rh"}, "after": {"eV_against_the_top_on_the_structures_mesh": -0.59, "parting_Rh1–Cl6_Å": 5.68, "forming_Cl6–Al7_Å": 2.2, "bonded": "Rh to 5 Rh; C to 1 Rh; Cl to 1 Rh; Al to 5 Rh"}}, "at_the_top": {"bonds_to_the_slab_Å": {"Rh1–Rh(s)": [2.65, 2.7, 2.71, 2.72, 2.74], "C2–Rh(s)": [2.0], "Cl6–Rh(s)": [2.37], "Al7–Rh(s)": [2.46, 2.54, 2.56, 2.62, 2.68]}, "own_bonds_Å": {"Rh1–C2": 2.04, "C2–O3": 1.17, "Rh1–C4": 1.86, "C4–O5": 1.15}, "bader_charge_e": 0.84, "bader_charges_e": {"Rh1": 0.27, "C2": 0.83, "O3": -1.07, "C4": 0.97, "O5": -1.1, "Cl6": -0.49, "Al7": 1.42}, "work_function_eV": {"clean": 5.15, "with_it": 5.65}, "d_band_centre_of_the_bonded_atoms_when_clean_eV": -1.77, "largest_move_of_a_slab_atom_Å": 0.11, "wavenumbers_cm-1": "91i 36 43 57 74 94 117 134 139 200 214 230 274 313 355 364 404 444 467 1834 1989", "structure_Å": "Rh1 0.00 0.00 0.88; C2 -0.21 -1.76 1.90; O3 -0.19 -2.14 3.01; C4 -0.64 1.19 2.17; O5 -1.07 1.93 2.94; Cl6 2.99 -0.68 1.60; Al7 3.98 -3.30 0.66; Rh(s) -1.08 0.94 -1.40; Rh(s) 1.00 -0.79 -1.44; Rh(s) 1.35 1.77 -0.67; Rh(s) -0.41 -2.57 0.09; Rh(s) -2.48 -0.80 0.03; Rh(s) 3.44 0.04 -0.61; Rh(s) 3.06 -2.48 -1.48; Rh(s) 5.22 -4.21 -1.39; Rh(s) 5.55 -1.67 -0.65; Rh(s) 1.69 -4.22 0.02; Rh(s) 3.78 -5.90 0.04"}}, "run_times": ["a search for a fragment's poses with the learned potential PET-MAD (78 atoms): 1,270 s on 16 vCPUs (AMD EPYC).", "a search for a step's saddles with the learned potential PET-MAD (79 atoms): 1,257 s on 16 vCPUs (AMD EPYC).", "rev-vdW-DF2 search for a saddle and its ends in our DFT code, with the learned potential PET-MAD choosing the steps, 2 runs (79 atoms): 609 to 2,772 s each on 16 vCPUs (AMD EPYC).", "rev-vdW-DF2 relaxation of a slab in our DFT code (72 atoms): 34 s on 16 vCPUs (AMD EPYC).", "rev-vdW-DF2 single point on a slab in our DFT code, with a search for lower electronic states, 3 runs (72 to 79 atoms): 25 to 363 s each on 16 vCPUs (AMD EPYC).", "r²SCAN+rVV10 single point on a slab in our DFT code, with a search for lower electronic states, 2 runs (72 to 79 atoms): 122 to 374 s each on 16 vCPUs (AMD EPYC, Intel Xeon).", "optB88-vdW single point on a slab in our DFT code, with a search for lower electronic states, 2 runs (72 to 79 atoms): 38 to 91 s each on 16 vCPUs (AMD EPYC, Intel Xeon).", "RPBE single point on a slab in our DFT code, with a search for lower electronic states, 2 runs (72 to 79 atoms): 29 to 84 s each on 16 vCPUs (AMD EPYC, Intel Xeon).", "searches for saddles and their ends with a learned potential, and not DFT (79 atoms): 30 s on one shared H100.", "rev-vdW-DF2 force constants of an adsorbate by finite differences in our DFT code, 2 runs (79 atoms): 410 to 569 s each on 16 vCPUs (AMD EPYC, Intel Xeon)."]}